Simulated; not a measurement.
{"material": "amorphous SiO₂/largely crystalline HfO₂ with an oxide layer of 50% Al and 50% Ta, at 10.9×10¹⁴ cations/cm²", "family": "thinner and thicker dipole layers between amorphous silica and largely crystalline hafnia", "design": {"dopant": "Ta", "codopant": "Al", "share": 50, "cations": 12}, "added_cations_1e14_per_cm2": {"Al": 5.44, "Ta": 5.44}, "method": "Learned potentials made this structure. NEP89 quenched the two films, and PET-MAD relaxed them, and then, with every mass set to 25 u, melted the middle of the stack at 5000 K, held it at 3200 K for 4.5 ps, cooled it to 1400 K in 9 ps and then to 100 K, and relaxed it. r²SCAN at 500 eV (PAW, Γ point, dipole correction) then relaxed it for up to 12 steps, towards 0.12 eV/Å. Atoms tagged 0 stayed where the potentials put them, and those tagged 2 moved as one body. The undoped stacks' and crystalline oxides' values were calculated beforehand in the DFT code, with the same PAW files. A threshold shift is the vacuum step of a blank, which is the same stack with a layer of HfO₂, less this stack's. The blank's layer has as many cations as this one. What HSE06 adds to the blank is taken from a blank with eight. No cell was tested for whether bonds still join the silica to the hafnia.", "check_against_measurements": "At this dose the method failed its check. With La, Al and Y, mean shifts from the blank were 0.37 V off, where predicting no shift gives 0.29, though the three came out in the measured order. From the stack with no layer, which wasn't the check's zero, they were 0.20 V off. The measured values were interpolated or scaled from other doses, and the other elements and quantities are unchecked at this one. Measured with Al alone, in other stacks: +40 mV for each 10¹⁴/cm² (Suarez-Segovia et al., IEEE Electron Device Letters), and +0.12 V for 0.56 nm of its oxide (Zheng et al., IEEE Transactions on Electron Devices, 2022). Measured with Ta alone, in other stacks: about +0.1 V from a cap of unknown dose (Sato et al., VLSI Symposium 2008).", "limits": "There is no silicon channel, gate metal or fixed charge, and the layer was put at the interface by hand. The potentials have no explicit long-range electrostatics. PET-MAD's energies favour large dipoles more than r²SCAN's do, so it probably exaggerates differences between layers. The slab's free faces can set its gap. The melt's height is fixed by an assumed volume for each oxide, which the added thickness mostly repeats.", "note": "This is one small glass. Its step scatters from glass to glass by 0.6 to 1.2 V, depending on the layer, so only the mean of many is a prediction. A state's shares are as the DFT code divides it among the atoms, and another division would give other shares.", "zero_of_the_shifts": "The blank only adds HfO₂ to HfO₂, which should shift nothing, yet its vacuum step lies 0.41 ± 0.05 V from that of the stack with no layer, for an unknown cause. So the zero of these shifts is unsure by about that much, and those from the blank were mostly more negative than the measured ones.", "threshold_shift_of_all_cells_V": {"mean": 0.024, "standard_error": 0.073, "cells": 128, "mean_from_the_stack_with_no_layer": 0.434}, "r2SCAN": {"vacuum_step_hafnia_less_silica_eV": -0.921, "slab_gap_eV": 3.755, "highest_filled_state_shares": {"O": 0.95, "Si": 0.0, "Hf": 0.01, "Ta": 0.01, "Al": 0.03}, "lowest_empty_state_shares": {"O": 0.38, "Si": 0.0, "Hf": 0.05, "Ta": 0.56, "Al": 0.01}, "threshold_shift_V": 0.176, "largest_force_left_eV_per_angstrom": 0.105, "dopants": {"Al": {"effective_coordination_number": 3.96, "oxygen_bond_angstrom": 1.768, "share_of_its_oxygens_on_Si": 0.17, "share_of_its_oxygens_on_Hf": 0.33}, "Ta": {"effective_coordination_number": 5.06, "oxygen_bond_angstrom": 1.929, "share_of_its_oxygens_on_Si": 0.09, "share_of_its_oxygens_on_Hf": 0.48}}, "Si_O_Si_bridges": 46, "oxygens_on_one_Si": 4, "O_O_bonds": 0}, "structure_from_the_learned_potentials": {"cell_angstrom": [10.5, 10.5, 30.0], "elements": "O O O Si O Si O Si O O O Si Si O Si O Si O O Si O O O Si Si O O O Si Si O Si O Si O Si O Si O Si O O Si O Si O O O O Si O O O O O O O O O O Si O Si O Si O O O O O Si O Hf Hf O Hf O O O O O O Hf O Hf Hf O Hf O Hf O O O O O Hf Hf Hf O O Hf O Hf O O O O Hf Hf O O O Hf O O O Hf O O Hf O O O Hf O O O O O O Hf O Hf O O O Hf O O Hf O O Hf O O O O Ta O O Ta Ta Al Ta O Al O Al O Al O Al O O O Ta O O Ta O O O O O O Al O O O O", "tags": "111010011010001111101001000000111001010101100100101101010011110010001110222112122122121111221112111212121121212122121122212221212111212212121221111111111111111111111111111111111111", "positions_angstrom": [[2.56, 5.944, 9.797], [2.086, 10.438, 12.34], [4.873, 0.137, 9.647], [3.048, 6.274, 8.286], [5.55, 5.6, 9.58], [3.704, 4.766, 5.821], [3.866, 1.414, 7.331], [1.997, 1.171, 13.375], [8.334, 0.874, 15.733], [5.513, 8.206, 5.206], [6.742, 5.22, 11.882], [8.765, 9.824, 6.139], [5.03, 0.634, 8.148], [2.208, 0.648, 5.382], [2.729, 9.369, 11.316], [4.368, 9.278, 11.52], [5.597, 7.044, 8.82], [9.238, 0.558, 11.931], [8.517, 1.647, 9.655], [8.962, 6.721, 6.33], [4.326, 6.423, 11.749], [8.94, 5.704, 7.61], [10.147, 10.12, 5.294], [2.76, 6.432, 11.33], [7.987, 1.631, 8.125], [7.657, 6.452, 5.359], [0.04, 3.918, 8.767], [5.44, 9.821, 7.256], [5.764, 9.775, 5.649], [8.961, 4.293, 8.406], [2.164, 7.87, 11.661], [5.673, 9.518, 10.539], [0.772, 1.324, 8.95], [3.611, 1.467, 5.731], [2.461, 5.691, 5.218], [5.308, 5.257, 11.165], [8.666, 0.412, 7.328], [9.006, 1.953, 11.178], [1.766, 6.825, 7.464], [0.778, 10.193, 8.993], [6.324, 6.992, 7.403], [8.243, 4.546, 9.838], [2.788, 3.646, 11.565], [6.371, 1.542, 8.198], [6.106, 6.777, 5.798], [6.012, 8.811, 16.855], [8.414, 3.063, 7.476], [5.112, 5.533, 5.395], [2.09, 9.705, 9.849], [1.471, 6.856, 5.856], [6.152, 8.146, 9.823], [9.893, 9.638, 9.797], [4.819, 0.511, 5.054], [2.021, 5.113, 12.105], [8.879, 8.308, 6.735], [4.375, 3.925, 11.387], [3.632, 4.993, 7.441], [3.628, 3.132, 5.408], [9.038, 8.483, 12.148], [10.461, 2.663, 11.071], [8.83, 9.707, 11.12], [9.453, 5.185, 12.2], [1.202, 9.896, 5.801], [1.726, 8.403, 5.321], [8.183, 4.55, 11.487], [1.096, 9.805, 7.405], [4.09, 7.516, 8.484], [7.354, 10.024, 5.322], [8.018, 2.973, 11.918], [2.246, 3.214, 10.109], [0.755, 2.774, 9.658], [10.402, 6.494, 5.588], [4.172, 9.387, 24.512], [9.429, 9.382, 24.524], [5.319, 0.634, 24.946], [3.331, 9.338, 20.769], [4.307, 4.291, 20.668], [0.393, 2.382, 23.127], [1.73, 4.016, 21.181], [5.644, 5.886, 23.127], [5.315, 4.137, 24.941], [4.208, 7.09, 18.168], [4.168, 5.884, 24.511], [8.175, 2.382, 22.941], [5.805, 0.609, 19.562], [1.51, 0.634, 23.409], [6.997, 4.09, 21.268], [0.815, 7.635, 19.332], [7.617, 9.023, 14.536], [8.152, 5.802, 20.809], [0.396, 9.384, 23.129], [8.17, 5.886, 22.94], [9.6, 0.447, 17.83], [9.664, 2.675, 18.995], [1.967, 2.079, 19.163], [1.505, 7.633, 23.405], [5.736, 4.013, 19.295], [3.096, 2.268, 20.846], [9.869, 6.223, 19.758], [2.879, 0.639, 24.885], [0.568, 0.488, 19.351], [0.072, 7.629, 24.939], [3.186, 5.958, 20.875], [5.314, 7.635, 24.942], [3.475, 6.035, 15.65], [4.353, 0.604, 21.116], [8.133, 0.635, 24.902], [6.065, 7.888, 18.624], [4.169, 2.384, 24.514], [7.167, 9.495, 19.33], [2.918, 5.881, 22.922], [7.504, 7.664, 21.277], [1.506, 4.132, 23.407], [2.924, 9.395, 22.924], [4.355, 7.552, 20.875], [5.65, 9.387, 23.132], [8.506, 2.48, 20.857], [7.148, 2.425, 19.321], [2.875, 4.136, 24.88], [9.427, 2.38, 24.524], [0.39, 5.881, 23.124], [1.757, 7.651, 21.236], [8.13, 7.635, 24.897], [6.76, 4.135, 23.423], [0.072, 4.131, 24.942], [0.614, 1.201, 14.194], [2.922, 2.382, 22.923], [7.055, 0.678, 21.276], [2.876, 7.636, 24.874], [1.764, 0.653, 21.268], [8.392, 9.529, 20.858], [9.543, 4.177, 20.993], [9.424, 5.88, 24.523], [1.277, 7.509, 17.361], [8.129, 4.134, 24.897], [8.179, 9.392, 22.941], [0.424, 4.392, 19.388], [0.076, 0.631, 24.944], [4.495, 2.241, 19.24], [6.764, 0.636, 23.426], [3.367, 9.069, 15.998], [5.649, 2.384, 23.133], [6.759, 7.635, 23.424], [1.953, 9.445, 19.262], [2.429, 2.554, 12.663], [6.704, 0.893, 17.508], [4.689, 9.505, 19.173], [8.109, 5.822, 16.703], [9.99, 9.046, 19.793], [4.473, 4.177, 17.685], [10.301, 0.627, 15.854], [3.043, 7.417, 16.778], [4.787, 4.889, 16.038], [8.313, 2.084, 17.536], [4.798, 3.594, 14.913], [0.352, 5.338, 13.258], [7.183, 9.988, 10.948], [2.927, 0.206, 16.191], [1.366, 0.379, 16.907], [3.164, 2.864, 17.89], [5.614, 0.651, 14.839], [4.522, 1.968, 15.158], [6.597, 5.849, 19.393], [8.676, 6.553, 15.051], [3.803, 1.609, 16.784], [6.79, 10.13, 15.796], [6.271, 5.782, 16.289], [0.621, 4.393, 14.627], [9.328, 8.052, 14.029], [0.35, 7.045, 13.627], [3.106, 0.975, 14.54], [9.94, 2.539, 16.321], [7.979, 7.26, 17.81], [1.7, 3.833, 17.466], [9.888, 5.084, 17.339], [0.417, 4.053, 16.281], [1.921, 5.837, 19.336], [9.609, 0.781, 20.815], [7.642, 3.807, 17.19], [10.164, 9.334, 15.116]]}, "structure_after_r2SCAN": {"cell_angstrom": [10.5, 10.5, 30.0], "elements": "O O O Si O Si O Si O O O Si Si O Si O Si O O Si O O O Si Si O O O Si Si O Si O Si O Si O Si O Si O O Si O Si O O O O Si O O O O O O O O O O Si O Si O Si O O O O O Si O Hf Hf O Hf O O O O O O Hf O Hf Hf O Hf O Hf O O O O O Hf Hf Hf O O Hf O Hf O O O O Hf Hf O O O Hf O O O Hf O O Hf O O O Hf O O O O O O Hf O Hf O O O Hf O O Hf O O Hf O O O O Ta O O Ta Ta Al Ta O Al O Al O Al O Al O O O Ta O O Ta O O O O O O Al O O O O", "tags": "111010011010001111101001000000111001010101100100101101010011110010001110222112122122121111221112111212121121212122121122212221212111212212121221111111111111111111111111111111111111", "positions_angstrom": [[2.588, 5.904, 9.78], [2.052, 10.404, 12.185], [4.892, 0.15, 9.652], [3.048, 6.274, 8.286], [5.598, 5.613, 9.565], [3.704, 4.766, 5.821], [3.866, 1.414, 7.331], [2.091, 1.117, 13.233], [8.491, 0.718, 15.54], [5.513, 8.206, 5.206], [6.778, 5.202, 11.878], [8.765, 9.824, 6.139], [5.03, 0.634, 8.148], [2.208, 0.648, 5.382], [2.761, 9.324, 11.229], [4.391, 9.248, 11.49], [5.601, 7.054, 8.816], [9.27, 0.512, 11.91], [8.529, 1.632, 9.652], [8.962, 6.721, 6.33], [4.363, 6.39, 11.734], [8.94, 5.704, 7.61], [10.147, 10.12, 5.294], [2.801, 6.393, 11.309], [7.987, 1.631, 8.125], [7.657, 6.452, 5.359], [0.04, 3.918, 8.767], [5.44, 9.821, 7.256], [5.764, 9.775, 5.649], [8.961, 4.293, 8.406], [2.206, 7.835, 11.587], [5.702, 9.525, 10.531], [0.796, 1.316, 8.923], [3.611, 1.467, 5.731], [2.461, 5.691, 5.218], [5.356, 5.244, 11.139], [8.666, 0.412, 7.328], [9.041, 1.918, 11.173], [1.766, 6.825, 7.464], [0.807, 10.188, 8.977], [6.324, 6.992, 7.403], [8.237, 4.52, 9.83], [2.864, 3.611, 11.467], [6.371, 1.542, 8.198], [6.106, 6.777, 5.798], [6.155, 8.64, 16.69], [8.414, 3.063, 7.476], [5.112, 5.533, 5.395], [2.146, 9.659, 9.756], [1.471, 6.856, 5.856], [6.176, 8.171, 9.784], [9.926, 9.639, 9.754], [4.819, 0.511, 5.054], [2.084, 5.046, 12.035], [8.879, 8.308, 6.735], [4.443, 3.895, 11.28], [3.632, 4.993, 7.441], [3.628, 3.132, 5.408], [9.114, 8.388, 12.008], [10.5, 2.626, 11.052], [8.866, 9.674, 11.074], [9.493, 5.167, 12.144], [1.202, 9.896, 5.801], [1.726, 8.403, 5.321], [8.208, 4.518, 11.476], [1.096, 9.805, 7.405], [4.09, 7.516, 8.484], [7.354, 10.024, 5.322], [8.061, 2.944, 11.918], [2.278, 3.195, 10.027], [0.773, 2.764, 9.629], [10.402, 6.494, 5.588], [4.542, 9.198, 24.25], [9.798, 9.193, 24.262], [5.688, 0.445, 24.684], [3.598, 9.182, 20.498], [4.622, 4.119, 20.331], [0.762, 2.193, 22.866], [2.07, 3.831, 20.944], [6.014, 5.697, 22.865], [5.684, 3.948, 24.68], [4.401, 6.901, 17.843], [4.538, 5.695, 24.25], [8.544, 2.193, 22.68], [6.072, 0.43, 19.36], [1.879, 0.445, 23.148], [7.329, 3.894, 21.002], [1.114, 7.448, 19.076], [7.81, 8.844, 14.429], [8.431, 5.616, 20.548], [0.765, 9.195, 22.867], [8.54, 5.697, 22.679], [9.765, 0.306, 17.635], [9.895, 2.533, 18.754], [2.234, 1.928, 18.926], [1.874, 7.444, 23.144], [6.06, 3.804, 18.903], [3.416, 2.121, 20.576], [10.151, 6.069, 19.529], [3.248, 0.45, 24.623], [0.857, 0.296, 19.09], [0.441, 7.44, 24.678], [3.528, 5.765, 20.594], [5.684, 7.446, 24.681], [3.688, 5.838, 15.305], [4.66, 0.442, 20.887], [8.502, 0.446, 24.641], [6.196, 7.707, 18.497], [4.539, 2.195, 24.252], [7.383, 9.305, 19.124], [3.287, 5.692, 22.661], [7.801, 7.476, 21.027], [1.876, 3.943, 23.145], [3.293, 9.206, 22.663], [4.718, 7.37, 20.461], [6.019, 9.198, 22.871], [8.818, 2.297, 20.615], [7.411, 2.165, 19.127], [3.245, 3.946, 24.619], [9.796, 2.191, 24.262], [0.759, 5.692, 22.862], [2.122, 7.488, 20.968], [8.499, 7.446, 24.636], [7.13, 3.946, 23.162], [0.441, 3.942, 24.68], [0.734, 1.194, 14.073], [3.292, 2.193, 22.662], [7.387, 0.488, 21.047], [3.245, 7.447, 24.613], [2.096, 0.442, 20.985], [8.684, 9.344, 20.588], [9.863, 4.003, 20.766], [9.794, 5.691, 24.261], [1.516, 7.268, 17.102], [8.498, 3.944, 24.636], [8.548, 9.203, 22.68], [0.689, 4.223, 19.166], [0.446, 0.442, 24.683], [4.771, 2.064, 18.954], [7.134, 0.446, 23.165], [3.519, 8.908, 15.718], [6.018, 2.195, 22.872], [7.129, 7.446, 23.162], [2.231, 9.258, 18.974], [2.556, 2.492, 12.544], [6.879, 0.729, 17.291], [4.894, 9.38, 18.906], [8.269, 5.669, 16.515], [10.275, 8.868, 19.5], [4.691, 3.992, 17.369], [10.438, 0.481, 15.673], [3.26, 7.219, 16.446], [4.991, 4.691, 15.714], [8.504, 1.931, 17.339], [4.991, 3.381, 14.604], [0.442, 5.25, 13.14], [7.215, 9.976, 10.945], [3.079, 0.034, 15.973], [1.531, 0.249, 16.724], [3.382, 2.705, 17.627], [5.768, 0.433, 14.608], [4.694, 1.766, 14.899], [6.821, 5.664, 19.164], [8.905, 6.397, 14.88], [3.983, 1.434, 16.53], [6.919, 9.961, 15.647], [6.486, 5.566, 15.94], [0.764, 4.252, 14.447], [9.492, 7.921, 13.864], [0.547, 6.957, 13.465], [3.246, 0.804, 14.317], [10.035, 2.428, 16.113], [8.111, 7.107, 17.6], [1.889, 3.648, 17.217], [10.044, 4.918, 17.147], [0.57, 3.906, 16.091], [2.198, 5.641, 19.106], [9.921, 0.594, 20.551], [7.708, 3.681, 17.174], [10.375, 9.228, 14.891]]}, "run_times": ["melt and quench of 2 cells with the learned potential PET-MAD, 64 runs (180 atoms): 3,320 to 6,117 s each on 4 vCPUs (AMD EPYC, Intel Xeon).", "r²SCAN relaxation, 128 runs (180 atoms): 128 to 906 s each on 16 vCPUs (AMD EPYC, Intel Xeon).", "HSE06 single point, 4 runs (180 atoms): 454 to 671 s each on 16 vCPUs (AMD EPYC)."]}